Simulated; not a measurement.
{"formula": "UHSeI", "space_group": "R3m", "property": "effective masses", "method": {"name": "r²SCAN+rVV10 without spin–orbit coupling or phonons, as the bare bands' conductivity masses, averaged over each edge's carriers at 300 K", "program": "The DFT code and BoltzTraP2 26.3.1", "known_error": "We have no test on magnets or on bands as narrow as its holes', whose masses depend strongly on the functional, and whose real carriers often hop as small polarons."}, "notes": ["A carrier's mass is the harmonic mean over directions.", "The distance to the next band is the least at one k-point, among the states within 0.1 eV of the edge.", "A density-of-states mass is that of one band with both spins which would hold as many carriers.", "Spin–orbit coupling splits a degenerate valence top, and can make the holes' density-of-states mass lighter.", "The moments are held in their order, which a real crystal may have lost at 300 K. Another order, even of nearly the same energy, can halve or double a heavy mass.", "Values are capped at 50 mₑ. A heavier mass is only rough, and the interpolation's noise can make it far too light.", "In reality an actinide's 5f bands are much changed by spin–orbit coupling and by correlation, which are left out, so the figures for any edge that is made of them are only a rough guide.", "Coordinates of k are in the reciprocal axes of the conventional cell.", "The remaining notes are on the crystal's structure and ground state.", "A partly filled 5f shell has several states in r²SCAN, and a calculation can end in one that is up to 0.1 eV per atom above the lowest, with another gap and another ranking of the magnetic orders.", "The ground state's moments on uranium are the spins alone, without the orbital moments that spin–orbit coupling brings. The real moments on uranium, and their order, may be quite different, or they may vanish.", "r²SCAN puts the filled 5f levels of uranium too high and the empty ones too low, so the real gap may be much wider than r²SCAN's.", "r²SCAN+rVV10 can choose the wrong magnetic order, or give one to a crystal that really has none."], "caution": "Some of these results are doubtful; see the notes after them.", "structure": {"cell": {"a": 3.921, "c": 21.504}, "sites": [["U", "3a", 0, 0, 0], ["H", "3a", 0, 0, 0.3403], ["Se", "3a", 0, 0, 0.5866], ["I", "3a", 0, 0, 0.7691]], "relaxed_in": "r²SCAN+rVV10", "starting_structure": "a calculated one from the Alexandria database"}, "values": {"electron_mass_mₑ": 2.4, "electron_masses_by_direction_mₑ": {"in the ab plane": 1.6, "along c": "over 50"}, "electron_density_of_states_mass_mₑ": 2.5, "effective_density_of_conduction_states_at_300_K_per_cm3": 1e+20, "conduction_bottom_at": "Γ", "distance_to_the_next_conduction_band_of_its_spin_eV": 0.77, "distance_to_the_conduction_bottom_of_the_other_spin_eV": 1.3, "hole_mass_mₑ": 7.4, "hole_masses_by_direction_mₑ": {"in the ab plane": 5.0, "along c": "over 50"}, "hole_density_of_states_mass_mₑ": 8.7, "effective_density_of_valence_states_at_300_K_per_cm3": 6.5e+20, "valence_top_at": "Γ", "distance_to_the_next_valence_band_of_its_spin_eV": 0.0, "distance_to_the_valence_top_of_the_other_spin_eV": 1.04}, "ground_state": {"method": "r²SCAN+rVV10", "program": "dft", "energy_above_hull_meV_per_atom": 48, "magnetic_order": "ferromagnetic"}, "notes_on_the_results": {"notes": ["Electrons, whose edge lies at Γ: 1.62 mₑ in the ab plane and 980 along c, with a harmonic mean of 2.43. Their density-of-states mass, that of one band with both spins which would hold as many carriers as all their valleys do, is 2.55 mₑ. At the edge's own wavevector, the next band of its spin lies 0.82 eV higher. Among the states within 0.1 eV of the edge, that vertical distance falls to about 0.77 eV. The other spin's edge lies about 1.30 eV higher.", "Holes, whose edge lies at Γ: 4.98 mₑ in the ab plane and 270 along c, with a harmonic mean of 7.41. Their density-of-states mass, that of one band with both spins which would hold as many carriers as all their valleys do, is 8.72 mₑ. Two bands of one spin meet at the edge, to within 5 meV. The other spin's edge lies about 1.04 eV lower.", "HSE06 puts the conduction bottom at zone-boundary point k = (0.5, 0, 0.5), so the electrons' masses may differ from these.", "The gap of these bands, 0.15 eV, is well under HSE06's, 2.09, so their edges may be other states than the real ones, or have other shapes."]}, "run_times": {"this_property": ["r²SCAN+rVV10 single point with band energies, 2 runs (4 atoms, 512 k-points, spin-polarised): 20 s (bands at 66 k-points) and 21 s (bands at 79 k-points) on 4 vCPUs (Intel Xeon).", "r²SCAN+rVV10 single point with band energies, 3 runs (4 atoms, 512 k-points, spin-polarised): from 9 s (bands at 151 k-points) to 17 s (bands at 320 k-points) on 16 vCPUs (AMD EPYC), summing to 40 s.", "BoltzTraP2, band interpolation and Boltzmann transport (4 atoms, 3 bands, 276 irreducible k-points): 6 s on 4 vCPUs (Intel Xeon).", "Together these used 14 vCPU-minutes."]}}